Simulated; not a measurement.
{"formula": "CdGa2S4", "space_group": "I-4", "property": "relaxed structure and ground state", "method": {"name": "BLYP", "program": "dft", "in_general": "The crystal is relaxed with density functional theory in a plane-wave PAW code, using BLYP, a GGA functional, with spin. DFT starts from a learned potential's guess (PET-MAD or PET-OMat) where that lies near the starting structure, and from the starting structure too where the guess goes far. A few collinear magnetic orders are tried wherever a moment survives, and the relaxation keeps the starting symmetry unless such an order lowers it. All this is at 0 K, for perfectly ordered crystals, without zero-point energy, spin–orbit coupling, a Hubbard U or long-range dispersion forces."}, "values": {"volume_Å3_per_atom": 25.17, "density_g_per_cm3": 3.58, "formation_energy_eV_per_atom": -0.717, "band_gap_eV": 1.76, "least_direct_gap_eV": 1.76, "magnetic_order": "none"}, "structure": {"cell": {"a": 5.766, "c": 10.602}, "sites": [["Cd", "2a", 0, 0, 0], ["Ga", "2b", 0, 0, 0.5], ["Ga", "2c", 0, 0.5, 0.25], ["S", "8g", 0.2374, 0.223, 0.6331]], "relaxed_in": "BLYP", "starting_structure": "a measured one from the Crystallography Open Database", "before_relaxation": {"space_group": "I-4", "cell": {"a": 5.576, "c": 10.074}, "sites": [["Cd", "2a", 0, 0, 0], ["Ga", "2b", 0, 0, 0.5], ["Ga", "2c", 0, 0.5, 0.25], ["S", "8g", 0.23, 0.24, 0.64]]}}, "measured": ["Measured at an unlisted temperature: a = 5.576 Å and c = 10.074 Å (Hahn et al., Zeitschrift für anorganische und allgemeine Chemie 279, 241, 1955; COD 1537372). The relaxed volume is 12.5% larger. In the measured cell, the relaxed fractional coordinates put every atom within 0.13 Å of its measured place."], "notes_on_the_results": {"notes": ["Relaxed CdGa₂S₄: space group I-4, 7 atoms in the primitive cell, 25.17 Å³ per atom, 3.58 g/cm³", "Neighbours: Cd has 4 S at 2.61 Å [CdS₄ tetrahedron, angles 107 to 115°]. Ga1 has 4 S at 2.35 Å [GaS₄ tetrahedron]. Ga2 has 4 S at 2.34 Å [GaS₄ tetrahedron, angles 106 to 116°]. S has 2 Ga at 2.34 and 2.35 Å (113° apart) and 1 Cd at 2.61 Å. The shortest Cd–Ga distance is 3.92 Å and Ga–Ga 3.92 Å.", "Formation energy: −0.717 eV per atom, from hcp Cd (space group P6_3/mmc), α-Ga (space group Cmce) and orthorhombic S₈ (space group Fddd).", "Magnetism: no moments survive from a start with parallel spins.", "Band gap (BLYP): 1.76 eV, direct, at Γ."]}, "run_times": {"this_calculation": ["BLYP single point, 2 runs (7 atoms): 6 s (245 k-points) and 7 s (4×4×4 k-mesh, spin-polarised) on 4 vCPUs (AMD EPYC).", "BLYP relaxation (7 atoms, 4×4×4 k-mesh, 6 steps): 9 s on 4 vCPUs (AMD EPYC).", "BLYP single point with band energies, 2 runs (7 atoms, 4×4×4 k-mesh): 6 s (bands at 18 k-points) and 11 s (bands at 62 k-points) on 4 vCPUs (AMD EPYC).", "Together these used 2.6 vCPU-minutes."]}}